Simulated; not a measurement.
{"formula": "SrSnO3", "space_group": "P2_1/m", "property": "refractive index and optical absorption", "method": {"name": "r²SCAN by independent particles, moved to HSE06's gap, without excitons, local fields, phonons or spin–orbit coupling", "program": "dft", "known_error": "In our tests on 54 crystals with direct gaps over 1.2 eV, it missed the refractive index measured below the gap by 3% on average, while Abbe numbers were about a quarter too high, and absorption near the edge was often only half the measured."}, "notes": ["The onsets share the error of HSE06's gap. In our tests on 31 oxides and halides of Zn, Cd, Ga, In, Ge, Sn or Sb, HSE06's gap was nearly always narrower than the measured one, by 0.55 eV on average.", "The remaining notes are on the crystal's structure and ground state.", "The gap in r²SCAN is typically 20 to 30% too narrow, by our tests."], "structure": {"cell": {"a": 6.241, "b": 4.105, "c": 6.82, "beta": 107.34}, "sites": [["Sr", "2e", 0.0071, 0.25, 0.2433], ["Sn", "2e", 0.4957, 0.25, 0.6865], ["O", "2e", 0.1807, 0.25, 0.6664], ["O", "2e", 0.4782, 0.25, 0.3768], ["O", "2e", 0.7948, 0.25, 0.8775]], "relaxed_in": "r²SCAN", "starting_structure": "a calculated one from the Open Quantum Materials Database"}, "values": {"refractive_index_at_long_wavelengths": 1.8, "electronic_permittivity": 3.22, "refractive_index_at_589_nm": 1.83, "refractive_index_at_589_nm_by_polarisation": {"at 8° from c": 1.78, "along b": 1.8, "nearly perpendicular to the bc plane": 1.92}, "birefringence_at_long_wavelengths": 0.128, "birefringence_at_589_nm": 0.138, "abbe_number": 30, "onset_of_direct_absorption_at_1_per_μm_eV": 4.05, "onset_above_band_gap_eV": 0.12, "onset_of_direct_absorption_at_10_per_μm_eV": 4.81, "direct_absorption_at_589_nm_per_μm": 0, "efficiency_of_an_ideal_solar_cell_0.5_μm_thick_by_direct_absorption_percent": 0.0}, "ground_state": {"method": "r²SCAN", "program": "dft", "energy_above_hull_meV_per_atom": 153, "magnetic_order": "none"}, "notes_on_the_results": {"notes": ["Every transition is moved up by 1.10 eV, which makes the least direct gap 4.00 eV, as in HSE06. The band gap in HSE06 is 3.93 eV, and without phonons nothing is absorbed between the two.", "The transition across r²SCAN's least direct gap, at Γ, is allowed: its Kane energy 2|p|²/m is 1.30 eV, as a mean over polarisations. Another strong transition lies only 0.09 eV higher, and isn't counted.", "Some polarisation reaches 1 per μm at 4.01 eV, and at 4.57 eV all of them do, a spread of 0.56 eV. The first polarisation lies along b and the last at 28° from a, 90° apart.", "Up to 11 eV, the mean ε₂, smoothed by 0.1 eV, has peaks of 2.2 at 6.8 eV and 3.8 at 8.8 eV.", "The remaining notes are on the crystal's structure and ground state.", "The crystal lies 153 meV per atom above another structure of this formula, a measured one (COD 9014162) in space group Pnma."]}, "run_times": {"this_property": ["HSE06 single point with band energies (10 atoms, 54 k-points, bands at 8 k-points): 22 s on 16 vCPUs (Intel Xeon).", "r²SCAN single point with independent-particle optics (10 atoms, 96 k-points, 87 bands, k·p interpolation between the k-points): 57 s on 4 vCPUs (Intel Xeon).", "r²SCAN single point with independent-particle optics (10 atoms, 96 k-points, 1 k-point for the optics, 28 empty bands): 24 s on 4 vCPUs (Intel Xeon).", "Together these used 11 vCPU-minutes."]}}